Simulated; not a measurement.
{"formula": "Yb2Pd3AuSi4", "space_group": "P-4m2", "property": "relaxed structure and formation energy", "method": {"name": "r²SCAN", "program": "our DFT code", "known_error": "On alloys and other crystals with few anions or none in our tests, it missed measured formation enthalpies by 0.05 eV per atom and volumes by 1.5% on average. Its competing phases and elements may have used any of our builds. Put on one zero, their energies agreed within 0.13 meV per atom in nine of ten, but about one magnetic run in fifty ended in another state."}, "notes": ["A learned potential took the relaxation's first steps, and DFT finished it. No distortion of lower symmetry was looked for, except any that an order of spins or orbitals brings, so the crystal may be unstable against one.", "The hull is built from a list of measured and predicted phases of these elements, in the same method. Most of those were relaxed by a learned potential and then loosely by DFT, which in a few left the potential's cell as it was.", "In our tests the cohesive energies of 22 transition metals missed by 0.4 eV per atom on average, and a compound carries its elements' errors in proportion.", "The states at the Fermi level are averaged over about 0.1 eV.", "A label such as Pd1 counts that element's sites, in the structure's order.", "The formation energy is relative to fcc Yb, fcc Pd (ferromagnetic in r²SCAN, unlike the real metal; the moments lower that metal by about 10 meV per Pd atom), fcc Au and diamond Si.", "Our list of phases has no other structure of this formula, so none was compared.", "r²SCAN binds trivalent Yb too weakly, by about 0.6 eV for each Yb atom beyond its usual error, and divalent YbCl₂ by 0.4, in our tests against measurement. It also puts Yb's filled 4f levels too high, which narrows the gap of a compound of divalent Yb or closes it."], "structure": {"cell": {"a": 4.181, "c": 9.916}, "sites": [["Yb", "2g", 0, 0.5, 0.2483], ["Pd", "1a", 0, 0, 0], ["Pd", "1b", 0.5, 0.5, 0], ["Pd", "1c", 0.5, 0.5, 0.5], ["Au", "1d", 0, 0, 0.5], ["Si", "2g", 0, 0.5, 0.6382], ["Si", "2g", 0, 0.5, 0.8718]], "relaxed_in": "r²SCAN", "before_relaxation": {"source": "a guess, made by putting other elements into another crystal's structure, and relaxing or resizing it with learned potentials", "space_group": "P-4m2", "cell": {"a": 4.198, "c": 9.814}, "sites": [["Yb", "2g", 0, 0.5, 0.2495], ["Pd", "1a", 0, 0, 0], ["Pd", "1b", 0.5, 0.5, 0], ["Pd", "1c", 0.5, 0.5, 0.5], ["Au", "1d", 0, 0, 0.5], ["Si", "2g", 0, 0.5, 0.6375], ["Si", "2g", 0, 0.5, 0.8725]]}}, "values": {"formation_energy_eV_per_atom": -0.802, "energy_above_hull_meV_per_atom": 0, "cohesive_energy_eV_per_atom": 4.65, "band_gap_eV": 0.0, "states_at_fermi_level_per_eV_per_atom": 0.64, "unenhanced_sommerfeld_coefficient_mJ_per_K2_per_mol_of_atoms": 1.51, "density_g_per_cm3": 9.34, "volume_Å3_per_atom": 17.33, "magnetic_order": "none", "list_of_orders": [{"order": "parallel spins", "energy_meV_per_magnetic_atom": 0}, {"order": "spins opposed in all of the Yb–Yb pairs at 5.74 Å and all at 5.80 Å (0.2 μB on Yb)", "energy_meV_per_magnetic_atom": 0.6}, {"order": "spins opposed in none of the Yb–Yb pairs at 5.74 Å and all at 5.80 Å (0.2 μB on Yb)", "energy_meV_per_magnetic_atom": 0.9}, {"order": "no moments", "energy_meV_per_magnetic_atom": 1.4}], "formation_energy_with_spin_orbit_eV_per_atom": -0.817, "band_gap_with_spin_orbit_eV": 0.0, "states_at_fermi_level_with_spin_orbit_per_eV_per_atom": null, "dimensions_of_bonding": 3, "is_polar": false, "nearest_neighbours_Å": {"Si–Si": 2.32, "Pd–Si": 2.45, "Au–Si": 2.5, "Yb–Si": 3.16}, "neighbours": {"Yb": "8 Si (4 at 3.16 and 4 at 3.19 Å), 6 Pd (4 at 3.23 and 2 at 3.26 Å) and 2 Au at 3.26 Å [1 more Si at 3.73 Å]", "Pd1 and Pd2": "4 Si at 2.45 Å, 4 Pd at 2.96 Å and 4 Yb at 3.23 Å", "Pd3": "4 Si at 2.50 Å, 4 Au at 2.96 Å and 4 Yb at 3.26 Å", "Au": "4 Si at 2.50 Å, 4 Pd at 2.96 Å and 4 Yb at 3.26 Å", "Si1": "1 Si at 2.32 Å, 2 Pd at 2.50 Å, 2 Au at 2.50 Å and 4 Yb at 3.16 Å", "Si2": "1 Si at 2.32 Å, 4 Pd at 2.45 Å and 4 Yb at 3.19 Å [1 more Yb at 3.73 Å]"}, "lowest_mixture_of_other_formulas": [{"formula": "YbPd2Si2", "space_group": "I4/mmm", "share_of_atoms": 0.75, "formation_energy_eV_per_atom": -0.884, "structure_is_from": "the Materials Project"}, {"formula": "YbAu2Si2", "space_group": "I4/mmm", "share_of_atoms": 0.25, "formation_energy_eV_per_atom": -0.552, "structure_is_from": "the Materials Project"}], "energy_above_that_mixture_meV_per_atom": -1}, "notes_on_the_results": {"notes": ["The values with spin–orbit coupling rest on a further run, with no atom moved. All the others leave it out. In our tests on six compounds, our DFT code and VASP differed by 0.01 eV per atom on average in the coupling's effect on the formation energy. The states vary steeply with energy near the Fermi level, so their average can be far from the density at that level itself.", "The relaxed crystal is itself among the listed phases, one built by analogy with a form of Eu₂Pd₃AuSi₄.", "This is the lowest state found from eight collinear starts. The list's distances and energies, per Yb, are from rougher runs with fewer k-points, on the structure relaxed from parallel spins. With the full k-points, and relaxed only where that promised a gain, this state lies 1.0 meV per Yb below parallel spins. Relaxing this order promised next to no gain, so its structure is the one to which the parallel start relaxed. The list leaves out further states, from +1.5 up."]}, "run_times": {"relaxation_and_ground_state": ["The learned potential PET-MAD, first guess at the structure, which DFT may not use (10 atoms): 12 s on 4 vCPUs (AMD EPYC).", "Our DFT code, r²SCAN single point, 9 runs: from 12 s (10 atoms, 196 k-points, light settings) to 66 s (20 atoms, 98 k-points, spin-polarised, light settings) on 4 vCPUs (Intel Xeon), summing to 5.0 min.", "Our DFT code, r²SCAN single point, 6 runs (spin-polarised): from 42 s to 87 s (both of those: 20 atoms, 108 k-points, light settings) on 16 vCPUs (Intel Xeon), summing to 6.5 min.", "Our DFT code, r²SCAN relaxation, 2 runs (10 atoms, 216 k-points, spin-polarised, 6 steps): 23 to 48 s each on 16 vCPUs (Intel Xeon).", "Our DFT code, r²SCAN single point with band energies (10 atoms, 256 k-points, bands at 144 k-points): 20 s on 16 vCPUs (Intel Xeon).", "Our DFT code, r²SCAN single point with density of states (10 atoms, 147 k-points, 1,176-point k-mesh for the density of states): 40 s on 4 vCPUs (Intel Xeon).", "Our DFT code, r²SCAN+SOC single point with density of states (10 atoms, 147 k-points, 1,176-point k-mesh for the density of states): 48 s on 16 vCPUs (Intel Xeon).", "Together these used 2.8 vCPU-hours."]}}